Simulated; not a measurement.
{"formula": "HfZrTiNi2Pd2As4", "space_group": "Pm", "property": "Seebeck coefficient against doping and temperature", "of": {"carriers": "holes"}, "method": {"name": "Boltzmann equation at a constant relaxation time, on r²SCAN's bands with spin–orbit coupling", "program": "The DFT code and BoltzTraP2 26.3.1", "known_error": "In our tests on six undoped semimetals at 300 K, it had the wrong sign in four, and missed the measured coefficients by 9 to 177 μV/K. In later tests with the DFT code on ScAs and WSi₂, whose bands overlap by over 1 eV, it had the right signs, and missed their small coefficients by up to 7 μV/K. Our only test on a doped crystal whose bands overlap by over 0.1 eV in r²SCAN was Cu₃SbSe₄, which is really a semiconductor, and there it missed measured coefficients by up to 340 μV/K."}, "notes": ["BoltzTraP2 interpolated the bands from 673 k-points that symmetry leaves distinct, and misses further points near the edges by about 2 meV.", "Each mass is that of one parabolic band with as many holes and the same conductivity or Seebeck coefficient. Those are of the holes alone, and count the undoped crystal's own among them.", "The values without an axis are for grains of all orientations side by side. In so low a symmetry the axes are the conductivity's principal ones, which are found anew at each doping and temperature.", "While one sign of carrier conducts, the coefficient depends on how the relaxation time changes with energy, and not on its length. The second set of values has scattering in proportion to the density of states, which in doped crystals missed measurements by more, nearly always falling short, and sometimes had the wrong sign. Among undoped semimetals it had the measured sign in CoSi, NbP, NbAs, TaAs and ScAs, but on r²SCAN's bands not in Fe₂VAl.", "Doping only moves the Fermi level in the static crystal's bands, which is crude at 10²¹ per cm³. Phonon drag and polarons are left out, and whether the crystal can be so doped or so heated isn't calculated."], "caution": "Some of these results are doubtful; see the notes after them.", "values": {"net_doping_per_cm3": [1e+18, 1e+19, 1e+20, 1e+21], "seebeck_coefficient_microvolt_per_K": {"300 K": [0, 1, 13, 44], "600 K": [-3, -2, 7, 47], "900 K": [-5, -5, 0, 32]}, "seebeck_coefficient_with_scattering_by_density_of_states_microvolt_per_K": {"300 K": [5, 5, 1, 22], "600 K": [17, 17, 17, 25], "900 K": [28, 28, 28, 25]}, "seebeck_coefficient_by_axis_microvolt_per_K": {"best conducting": {"300 K": [14, 15, 22, 54], "600 K": [36, 36, 44, 63], "900 K": [41, 41, 45, 57]}, "second": {"300 K": [-21, -19, -3, 38], "600 K": [-48, -46, -34, 39], "900 K": [-49, -48, -42, 15]}, "third": {"300 K": [-7, -5, 9, 0], "600 K": [-41, -40, -33, -19], "900 K": [-68, -68, -66, -50]}}, "conductivity_over_relaxation_time_1e18_per_ohm_m_s": {"300 K": [13, 13, 13, 24], "600 K": [17, 17, 17, 23], "900 K": [21, 21, 21, 24]}, "conductivity_over_relaxation_time_by_axis_1e18_per_ohm_m_s": {"best conducting": {"300 K": [20, 20, 21, 44], "600 K": [26, 26, 27, 43], "900 K": [33, 34, 34, 44]}, "second": {"300 K": [11, 11, 11, 20], "600 K": [16, 15, 15, 19], "900 K": [20, 20, 19, 20]}, "third": {"300 K": [6.2, 6.2, 6.2, 8.4], "600 K": [8.9, 8.9, 8.8, 8.2], "900 K": [11, 11, 11, 9.2]}}, "undoped_seebeck_coefficient_microvolt_per_K": {"300 K": 0, "600 K": -4, "900 K": -6}, "undoped_seebeck_coefficient_with_scattering_by_density_of_states_microvolt_per_K": {"300 K": 5, "600 K": 17, "900 K": 28}, "undoped_seebeck_coefficient_by_axis_microvolt_per_K": {"best conducting": {"300 K": 14, "600 K": 36, "900 K": 41}, "second": {"300 K": -21, "600 K": -48, "900 K": -49}, "third": {"300 K": -7, "600 K": -41, "900 K": -68}}, "undoped_conductivity_over_relaxation_time_1e18_per_ohm_m_s": {"300 K": 13, "600 K": 17, "900 K": 21}, "undoped_conductivity_over_relaxation_time_by_axis_1e18_per_ohm_m_s": {"best conducting": {"300 K": 20, "600 K": 26, "900 K": 33}, "second": {"300 K": 11, "600 K": 16, "900 K": 20}, "third": {"300 K": 6.2, "600 K": 8.9, "900 K": 11}}, "undoped_carriers_of_each_sign_per_cm3": {"300 K": 1.6e+20, "600 K": 3.2e+20, "900 K": 5.8e+20}, "fermi_level_below_the_valence_band_top_eV": {"300 K": [0.1, 0.11, 0.12, 0.23], "600 K": [0.11, 0.11, 0.13, 0.22], "900 K": [0.13, 0.13, 0.14, 0.22]}, "conductivity_mass_in_electron_masses": {"300 K": [0.74, 0.75, 0.8, 1.2], "600 K": [1.0, 1.0, 1.1, 1.4], "900 K": [1.4, 1.4, 1.4, 1.7]}, "seebeck_mass_in_electron_masses": {"300 K": [1.1, 1.2, 1.2, 1.6], "600 K": [1.4, 1.4, 1.4, 1.3], "900 K": [1.3, 1.3, 1.3, 1.2]}, "highest_power_factor_over_relaxation_time_1e10_W_per_m_K2_s": {"300 K": 5.1, "600 K": 5.2, "900 K": 2.6}, "doping_at_that_power_factor_per_cm3": {"300 K": 8e+20, "600 K": 1e+21, "900 K": 1e+21}, "seebeck_coefficient_at_that_power_factor_microvolt_per_K": {"300 K": 49, "600 K": 47, "900 K": 32}, "overlap_of_these_bands_eV": 0.2}, "structure": {"cell": {"a": 6.445, "b": 3.823, "c": 7.367, "beta": 90.64}, "sites": [["Hf", "1a", 0, 0, 0], ["Zr", "1b", 0.0741, 0.5, 0.612], ["Ti", "1b", 0.564, 0.5, 0.486], ["Ni", "1a", 0.9203, 0, 0.3598], ["Ni", "1b", 0.1615, 0.5, 0.2495], ["Pd", "1a", 0.3844, 0, 0.7423], ["Pd", "1b", 0.6837, 0.5, 0.8789], ["As", "1a", 0.2993, 0, 0.3977], ["As", "1a", 0.7797, 0, 0.6605], ["As", "1b", 0.2896, 0.5, 0.9504], ["As", "1b", 0.7788, 0.5, 0.2063]], "relaxed_in": "r²SCAN", "starting_structure": "a calculated one from the Open Quantum Materials Database"}, "ground_state": {"method": "r²SCAN", "program": "dft", "energy_above_hull_meV_per_atom": 7, "magnetic_order": "none"}, "notes_on_the_results": {"notes": ["The undoped crystal's own electrons and holes change the coefficient by 10 μV/K or more up to 10²⁰ per cm³ at 300 K, up to 10²¹ at 600 K and up to 10²¹ at 900 K, and the second set's often at heavier doping and lower temperature too. Those values, of which some even have their sign reversed, hang on the overlap, and on giving electrons and holes the same relaxation time. r²SCAN can close a real gap. HSE06 gives these bands no gap.", "The bands have an overlap of 0.20 eV, against an overlap of 0.21 eV without spin–orbit coupling. A narrow gap or an overlap can change much with the method, and these results with it.", "Within 0.3 eV of their top, the valence bands have maxima at a point near k = (0.4, 0, 0.06) (2 valleys). Here k is in the reciprocal axes of the conventional cell. Valleys with a barrier of under 15 meV between them count as one.", "If the real crystal has a gap, even HSE06 may leave it too narrow or closed, since the structure was relaxed without one, which can move the bonds that set it.", "The undoped values hang on the overlap, and the coefficient above all on the assumption that electrons and holes have the same relaxation time. At 600 and 900 K the two sets disagree even in its sign, so the bands alone don't settle it.", "The highest power factor is sought among the dopings of 10¹⁷ to 10²¹ per cm³ that give the coefficient the carriers' own sign, and leave the Fermi level within 0.5 eV of the overlap. At 900 K it is still rising at one of those limits. At 300, 600 and 900 K its coefficient is under 100 μV/K in size, so the carriers' own conduction of heat would leave a poor thermoelectric."]}, "run_times": {"this_property": ["r²SCAN+SOC single point with band energies, 6 runs (11 atoms, 288 k-points): from 67 s (bands at 132 k-points) to 3.5 min (bands at 131 k-points) on 16 vCPUs, summing to 15 min.", "BoltzTraP2, band interpolation and Boltzmann transport (11 atoms, 24 bands, 673 irreducible k-points): 30 s on 4 vCPUs (AMD EPYC).", "BoltzTraP2, band interpolation and search for valleys (11 atoms, 24 bands, 673 irreducible k-points): 19 s on 4 vCPUs (AMD EPYC).", "Together these used 4.0 vCPU-hours."]}}